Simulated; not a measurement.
{"formula": "Rh2IrAl3", "space_group": "P4/mmm", "property": "electric field gradients and quadrupole couplings", "method": {"name": "r²SCAN", "program": "dft", "known_error": "In our tests on 74 crystals, 83 quadrupole couplings of various elements lay typically 10% from the measured ones, and within 25% four times in five, though small ones can be far off."}, "notes": ["Spin–orbit coupling is left out, which can move the gradients at and beside Ir. In our tests it moved some heavy elements' by next to nothing, and Bi's in Bi₂Se₃ by over half."], "caution": "Some of these results are doubtful; see the notes after them.", "structure": {"cell": {"a": 2.981, "c": 8.956}, "sites": [["Rh", "2g", 0, 0, 0.3341], ["Ir", "1a", 0, 0, 0], ["Al", "1d", 0.5, 0.5, 0.5], ["Al", "2h", 0.5, 0.5, 0.1689]], "relaxed_in": "r²SCAN", "starting_structure": "a calculated one from the Alexandria database"}, "values": {"sites": null}, "ground_state": {"method": "r²SCAN", "program": "dft", "energy_above_hull_meV_per_atom": 1, "magnetic_order": "none"}, "notes_on_the_results": {"notes": ["The gradients are for atoms at rest. Vzz is the tensor's principal value of largest size, in 10²¹ V/m², and η its asymmetry. C_Q is the size of eQVzz/h, for ¹⁹¹Ir, which has spin 3/2 and Q = +816 mb (Stone, IAEA, INDC(NDS)-0833, 2021). A site's number counts its element's sites in the structure's order. None is given as a value, since a gradient at Ir didn't settle.", "The gradient at Ir didn't settle, since its Vzz of about −0.53 changes by 0.18 on a coarser mesh of k-points.", "Vzz at other sites: Rh +0.31, Al1 −0.04, Al2 +0.01.", "At another element's site that isn't called unsure, a coarser mesh of k-points may change the gradient by up to a quarter, or by 0.04 × 10²¹ V/m² where it is small."]}, "run_times": {"this_property": ["r²SCAN single point with electric field gradients (6 atoms, 4,800 k-points, 800 eV cutoff): 27 s on 16 vCPUs (AMD EPYC).", "r²SCAN single point with electric field gradients (6 atoms, 2,250 k-points, 800 eV cutoff): 36 s on 4 vCPUs (AMD EPYC).", "Together these used 9.6 vCPU-minutes."]}}